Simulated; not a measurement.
{"formula": "Ca2ScGaTe5", "space_group": "Cmc2_1", "property": "surface energy and band edges", "of": {"face": "(0 2 1)", "terminations": ["Te, with Te at 0.94 Å and Ca at 1.06 Å beneath it as cut", "Te, with Te at 0.25 Å and Ca at 1.21 Å beneath it as cut"]}, "method": {"name": "r²SCAN+rVV10 on a slab", "program": "dft"}, "notes": ["The cut breaks 13.1 Ca–Te (3.18 to 3.60 Å) bonds per nm², for the two new faces together.", "The slab's two sides differ, so its energy and stress are their means, and any pair of numbers is in the order of the terminations.", "The slab is bare and stoichiometric. A learned potential (PET-OMat) chose its cut.", "The values leave out spin–orbit coupling.", "The remaining notes are on the crystal's structure and ground state.", "Without spin–orbit coupling, a narrow gap in r²SCAN+rVV10 of a compound of Sb, Te, Hg or Tl can be too wide as well as too narrow.", "With spin–orbit coupling a gap in r²SCAN+rVV10 is usually too narrow, so it needn't be nearer the real one than the gap without."], "caution": "Some of these results are doubtful; see the notes after them.", "structure": {"cell": {"a": 4.19, "b": 19.127, "c": 13.39}, "sites": [["Ca", "4a", 0, 0.119, 0], ["Ca", "4a", 0, 0.1279, 0.3561], ["Sc", "4a", 0, 0.2056, 0.6529], ["Ga", "4a", 0, 0.4397, 0.2441], ["Te", "4a", 0, 0.0466, 0.6273], ["Te", "4a", 0, 0.2903, 0.004], ["Te", "4a", 0, 0.3091, 0.3107], ["Te", "4a", 0, 0.3553, 0.6746], ["Te", "4a", 0, 0.4971, 0.9115]], "relaxed_in": "r²SCAN+rVV10", "starting_structure": "a calculated one from the Alexandria database", "slab": {"atoms": 54, "thickness_A": 23.3, "surface_cell": {"a": 4.19, "b": 16.59, "gamma": 82.7}}}, "values": {"mean_surface_energy_J_per_m2": null, "ionisation_energy_eV": null, "electron_affinity_eV": null}, "ground_state": {"method": "r²SCAN+rVV10", "program": "dft", "energy_above_hull_meV_per_atom": 53, "magnetic_order": "none"}, "notes_on_the_results": {"notes": ["As cut, the slab has an electric field inside, from a polar cut or from charge that passes between its sides, and it wasn't relaxed. Another termination of this face needn't have one. Such a field tilts a slab's levels, and makes its energy depend on its thickness. So its figures are unreliable, and none is given as a value."], "on_the_method": {"known_error": "None applies, since it gives no value."}}, "run_times": {"this_property": ["The learned potential PET-OMat, first guess at the structure, which DFT may not use (18 atoms): 12 s on 4 vCPUs (AMD EPYC).", "The learned potential PET-OMat, screening and relaxations of candidate slabs, 4 runs (at most 128 atoms): from 38 s (1 face) to 6.0 min (15 faces) on 16 vCPUs (AMD EPYC), summing to 11 min.", "r²SCAN+rVV10 relaxation in a fixed cell, 9 runs (cell with vacuum): from 36 s (36 atoms, 12 k-points, 7 steps) to 8.2 min (90 atoms, 4 k-points, 6 steps) on 16 vCPUs, summing to 25 min.", "r²SCAN+rVV10 single point, 25 runs: from 10 s (18 atoms, 63 k-points) to 4.0 min (36 atoms, 78 k-points, cell with vacuum) on 16 vCPUs, summing to 38 min.", "r²SCAN+rVV10 single point with band energies, 5 runs: from 8 s (18 atoms, 60 k-points, bands at 1 k-point) to 26 min (144 atoms, 6 k-points, bands at 9 k-points, cell with vacuum) on 16 vCPUs, summing to 44 min.", "r²SCAN+rVV10 single point with band energies (18 atoms, 40 k-points, bands at 1 k-point): 79 s on 4 vCPUs (Intel Xeon).", "HSE06 single point (18 atoms, 40 k-points): 83 s on 32 vCPUs (Intel Xeon).", "HSE06 single point, 2 runs (36 atoms, 8 k-points, cell with vacuum): 1.9 to 5.2 min each on 16 vCPUs (Intel Xeon).", "Together these used 34 vCPU-hours.", "These runs were for 8 cuts of its faces together."]}}